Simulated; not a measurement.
{"property": "XPS core-level shifts at a defect", "host": "4H-SiC", "formula": "SiC", "space_group": "P6_3mc", "defect": "an interstitial H next to an interstitial O", "symbol": "H_i–O_i(-1)", "charge": -1, "series": ["Core-level shifts of O in 4H-SiC", "Core-level shifts of the host's atoms around an interstitial guest next to an interstitial H in 4H-SiC"], "method": "Every value is calculated by DFT, and not measured, in the plane-wave PAW program VASP 6.6.1. The cell has 160 sites, on a lattice from r²SCAN in our DFT code, with one mean-value k-point, a cutoff of 410 eV and the PAW files C, H, O and Si_GW. The start is the lowest state of this charge in an earlier search of many sites, shapes and spins, in r²SCAN and HSE06. Its relaxation is in the meta-GGA r²SCAN, as a closed shell. That state's bonds, charges and core levels are used to choose at most three atoms, within 5.5 Å of the defect. On that structure, r²SCAN, the screened hybrid HSE06 and the GGA PBEsol give each one's binding energy as the difference of two total energies (ΔSCF), without and with a whole core hole. Its electron leaves the cell, the valence electrons relax, and the atoms and the other core electrons are held. The hole has no spin, and there is no spin–orbit coupling. Such an energy holds a constant of the PAW file, so only its shift is given, from a reference in the same supercell. Our own code aligns each cell with the perfect one by its far atoms' core levels, and takes out the potential of a charged defect's images, as Kumagai and Oba's point charges (Phys. Rev. B 89, 195205) in the crystal's calculated static permittivity. Bader charges are from critic2, with the smooth valence density summed in the whole density's basins, so they can differ from all-electron ones. The warm-ups start from neutral atoms' density, which in a charged cell draws a harmless warning from VASP's mixer (BRMIX).", "definitions": "A positive shift is to a higher binding energy. It's that between two peaks of one sample, with one Fermi level, in the limit of few defects. A defect that moves the Fermi level also moves all the peaks together, which isn't counted. A charged defect's own potential is counted, with no screening by free carriers or by a nearby defect of the other sign. The initial-state part is from the Kohn–Sham core level in the ground state, and the screening part is the rest, which is negative where the electrons screen the hole better than at the reference. The final state is the one that an SCF with a closed shell reached, and there are no satellites, widths or intensities. Few atoms lie beside a dilute defect, so a shift doesn't show that its peak could be seen. A small v is a vacancy.", "lab_check": "This method missed its lab check, whose mark was a mean miss of 25%. On 36 shifts of a host's atom with one or two known bonds changed, r²SCAN's mean miss was 0.63 eV, or 56% of the measured shifts' mean size (59% in HSE06 and 52% in PBEsol). Of the 34 that were measured at 0.3 eV or more, it gave 33 the right sign and 1 almost no shift, but it gave the smaller shift of Si–H in silicon the wrong sign. All are lines of O, C, Si, Ge or As, so no metal's line was checked, and none was measured at a lone defect in a bulk crystal. They are of the same bond at a surface, at an interface or in a film, where its strain, screening and charge differ. Our shift was too large in 13 of the 14 where our defect was charged (mostly O–H), and too small in 15 of the 22 where it was neutral. On 6 shifts between two forms of a guest, mostly in heavily doped or implanted samples, r²SCAN's mean miss was 2.55 eV (89%), with every sign right. Most of that miss is from two shifts in SiO₂ between forms of opposite charge, which it made about 2.5 times too large.", "known_error": "In our tests in r²SCAN, a cell about twice as large moved 35 shifts at 16 charged defects by a mean 0.02 eV (1.5% of their mean size) and at most 0.08, and 12 shifts at 6 neutral ones by a mean 0.04 eV (6%) and at most 0.15, at a deep defect in silicon. A cutoff of 600 eV with harder PAW files for the light elements moved 20 shifts by a mean 0.01 eV (0.7%). Like atoms' core levels in the perfect cells differ by up to 0.04 eV, and mostly by under 0.01, so a shift of under 0.1 eV means little. Searching 61 defects again, with three times the random moves, found a lower state at 7 of their 183 stable charges (4%).", "notes": ["H has no core level.", "In our tests on a few gas molecules, the frozen core of this PAW file for Si made Si 2p shifts about 10% larger than all-electron ΔSCF's in PySCF with bonds to F or Cl, and about 20% with bonds to O."], "lines": [{"line": "O 1s", "atom": "O1", "which": "the defect's own O", "neighbours_in_r²SCAN": "1 C at 1.41 Å and 1 Si at 1.63 Å", "Bader_charge_in_r²SCAN_e": -1.44, "against": "the line of O_C(+2) in the same crystal", "shift_eV": {"r²SCAN": -3.18, "HSE06": -3.19, "PBEsol": -2.89}, "agreement_between_methods": "The three methods agree on the sign. They span 0.30 eV, or 10% of their mean size.", "parts_in_r²SCAN_eV": {"initial_state": -3.86, "screening": 0.68}, "alignment_and_images_included_in_r²SCAN_eV": -0.95, "reference_sites_in_r²SCAN": [{"neighbours": "4 Si at 2.00 to 2.02 Å", "Bader_charge_e": -1.66}]}, {"line": "Si 2p", "atom": "Si4", "which": "the Si whose bonds the defect changes most, or one of several such, which is on or near a site of its own, 1.5 Å from the nearest part of the defect", "neighbours_in_r²SCAN": "1 H at 1.51 Å, 1 O at 1.63 Å and 3 C at 1.87 to 1.91 Å", "Bader_charge_in_r²SCAN_e": 2.9, "against": "the line of Si on the same kind of site in the perfect crystal", "shift_eV": {"r²SCAN": -0.87, "HSE06": -0.91, "PBEsol": -0.87}, "shift_from_the_mean_line_of_all_its_sites_eV": {"r²SCAN": -0.85, "HSE06": -0.89, "PBEsol": -0.85}, "agreement_between_methods": "The three methods agree on the sign. They span 0.04 eV, or 5% of their mean size.", "parts_in_r²SCAN_eV": {"initial_state": -0.92, "screening": 0.05}, "alignment_and_images_included_in_r²SCAN_eV": -0.28, "reference_sites_in_r²SCAN": [{"share": 0.5, "neighbours": "4 C at 1.88 to 1.89 Å", "Bader_charge_e": 2.74, "shift_from_the_mean_eV": -0.02}, {"is_this_atom's": true, "share": 0.5, "neighbours": "4 C at 1.89 to 1.90 Å", "Bader_charge_e": 2.73, "shift_from_the_mean_eV": 0.02}]}, {"line": "C 1s", "atom": "C3", "which": "the C whose bonds the defect changes most, or one of several such, which is on or near a site of its own, 1.4 Å from the nearest part of the defect", "neighbours_in_r²SCAN": "1 O at 1.41 Å and 3 Si at 1.85 to 1.86 Å", "Bader_charge_in_r²SCAN_e": -1.5, "against": "the line of C on the same kind of site in the perfect crystal", "shift_eV": {"r²SCAN": 0.63, "HSE06": 0.61, "PBEsol": 0.61}, "shift_from_the_mean_line_of_all_its_sites_eV": {"r²SCAN": 0.65, "HSE06": 0.64, "PBEsol": 0.63}, "agreement_between_methods": "The three methods agree on the sign. They span 0.02 eV, or 3% of their mean size.", "parts_in_r²SCAN_eV": {"initial_state": 0.42, "screening": 0.21}, "alignment_and_images_included_in_r²SCAN_eV": -0.27, "reference_sites_in_r²SCAN": [{"share": 0.5, "neighbours": "4 Si at 1.88 to 1.90 Å", "Bader_charge_e": -2.73, "shift_from_the_mean_eV": -0.03}, {"is_this_atom's": true, "share": 0.5, "neighbours": "4 Si at 1.89 Å", "Bader_charge_e": -2.73, "shift_from_the_mean_eV": 0.03}]}], "structure_in_r²SCAN": {"shape": "One O lies between the sites, with 1 C at 1.41 Å and 1 Si at 1.63 Å. One H lies between the sites, with 3 Si at 1.51 to 1.83 Å. Those two atoms are 3.11 Å apart. Of the host's other atoms, these have drawn apart: Si–C from 1.89 to 2.86 Å.", "largest_force_eV_per_Å": 0.02, "triplet_above_the_closed_shell_at_this_structure_and_k_point_eV": 2.96, "nearest_and_most_shifted_atoms": {"columns": "atom, x, y and z (Å from the defect's middle), Bader charge (e), and initial-state shift (eV; C 1s, O 1s and Si 2p) from its own site in the perfect crystal, or for one of the defect's own atoms from its reference", "rows": ["O1 1.324 0.776 -0.257 -1.44 -3.86", "H2 -1.323 -0.775 0.257 -0.76 –", "C3 2.242 1.288 -1.201 -1.50 +0.42", "Si4 -0.083 -0.054 -0.214 +2.90 -0.92", "Si5 -1.214 -2.459 -0.417 +2.73 -0.44", "Si6 -2.735 0.166 -0.419 +2.74 -0.44", "C7 -1.209 -2.521 1.496 -2.71 -0.42", "C8 -2.782 0.202 1.494 -2.71 -0.41", "C9 -2.775 -1.612 -1.103 -2.72 -0.59", "C10 0.230 0.126 1.659 -2.71 -1.09", "Si11 1.999 2.977 -0.467 +2.75 -0.46", "C12 0.342 -1.654 -1.092 -2.75 -0.81", "C13 -1.264 1.111 -1.091 -2.75 -0.82", "Si14 1.841 1.057 2.001 +2.73 -0.25", "Si15 3.585 0.234 -0.467 +2.75 -0.46", "Si16 -2.737 -1.588 2.099 +2.73 -0.30", "Si17 0.317 -1.624 2.161 +2.75 -0.56", "Si18 -1.242 1.075 2.160 +2.75 -0.55", "C19 -1.180 -4.256 -1.062 -2.74 -0.51"]}, "references": {"O_C(+2)": "One O lies on a 4-fold site of C, with 4 Si at 2.00 to 2.02 Å. The site of C that holds O is of kind 1 of 2, which has 4 Si at 1.88 to 1.90 Å in the perfect crystal."}, "primitive_cell_Å": ["3.0779 0.0000 0.0000", "-1.5390 2.6655 0.0000", "0.0000 0.0000 10.0772"], "supercell_matrix": [[0, 4, 0], [2, -1, -1], [-5, -2, 0]], "nearest_image_Å": 12.3}, "run_times": ["r²SCAN relaxation in VASP, with core levels and a triplet's single point, 2 runs (160 to 162 atoms): 523 to 726 s each on 16 vCPUs (AMD EPYC, Intel Xeon).", "r²SCAN relaxation of the perfect cell in VASP, with core levels and Bader charges (160 atoms): 369 s on 16 vCPUs (AMD EPYC).", "r²SCAN single point in VASP, and its Bader charges in critic2, 3 runs (160 to 162 atoms): 154 to 310 s each on 16 vCPUs (AMD EPYC).", "r²SCAN single points without a core hole and with each, in VASP, from a semilocal warm-up, 4 runs (160 to 162 atoms): 379 to 752 s each on 16 vCPUs (AMD EPYC).", "HSE06 single point without a core hole, in VASP, from a semilocal warm-up, 3 runs (160 to 162 atoms): 572 to 713 s each on 16 vCPUs (AMD EPYC).", "HSE06 single point with a core hole, in VASP, from a semilocal warm-up, 8 runs (160 to 162 atoms): 397 to 757 s each on 16 vCPUs (AMD EPYC).", "PBEsol single points without a core hole and with each, in VASP, from a semilocal warm-up, 4 runs (160 to 162 atoms): 113 to 281 s each on 16 vCPUs (AMD EPYC).", "PBEsol single point without a core hole, in VASP, from a semilocal warm-up (160 atoms): 72 s on 16 vCPUs (AMD EPYC)."]}